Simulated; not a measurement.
{"material": "P4₁2₁2 TeO₂(101) on Fm-3m Pd(110)", "what": "A dielectric film's permittivity, and the inverse capacitance of its ideal interface, calculated in r²SCAN+rVV10", "check_against_measurements": "The interface capacitance from this method failed its check against measurements, so it is only an ideal, abrupt interface's and shouldn't be taken for a real device's. On six measured capacitors it did worse than guessing, being about 60 m²/F too low for two of amorphous Al₂O₃, for which sapphire stood in, and from 7 too low to 9 too high for the others. The permittivities were far better than guessing, but also missed the bars that were set beforehand: the static one through a few crystals with soft modes, and the electronic one narrowly.", "cell": {"method": "Both lattices are from r²SCAN+rVV10 in VASP, and the electrode is strained to fit the film. This is the pair's smallest fit, whose faces needn't be those that would grow. The learned potential PET-MAD, with D3's dispersion, relaxed 32 placings and chose the endings and how the two lie. r²SCAN+rVV10 in our DFT code then relaxed the stack to 0.01 eV/Å, within any symmetry that it nearly had, and with the electrode's last 3 Å held where that potential left it. The DFT runs have no spin. It wasn't searched for unstable modes, and nothing tests whether the two would react.", "film": {"bulk_lattice_lengths_A": [4.776, 4.776, 7.6], "atoms": 144, "thickness_between_outer_atoms_A": 23.2, "plane_at_the_interface_before_relaxing": "4 O and 2 Te"}, "electrode": {"bulk_lattice_lengths_A": [3.897, 3.897, 3.897], "atoms": 56, "thickness_between_outer_atoms_A": 8.4, "plane_at_the_interface_before_relaxing": "8 Pd", "strain_in_the_plane": "+4.4% and −4.4%"}, "shortest_distance_across": "2.12 Å, from the electrode's Pd to the film's O"}, "definitions": "The permittivity is along the film's normal. For a film of thickness t, 1/C per area is t/(ε ε₀) plus this one interface's inverse capacitance, and a capacitor's other interface adds its own. t counts from where the film would begin if all its atoms had the density of its middle, and each Å by which that plane is moved into the film adds 11.29/ε m²/F. A negative value only means that the film acts thinner than t. The added oxide thickness is the same quantity in Å of SiO₂. The electrode's imperfect screening is included. A small part of that, the Fermi level's rise within its bands, was worked out from its levels outside the program. Here t counts from 0.80 Å above the electrode's highest atom. Our DFT code's own output counts t from the input's dielectric_boundary, midway between the two sides, and lacks that small part, so it prints another value.", "with_relaxed_ions": {"method": "r²SCAN+rVV10, on 6×2 k-points with 0.15 eV of Gaussian smearing. A charged sheet over the film draws in 3×10¹² electrons per cm², and the values come from a straight line through the potential's change in the film. The ions relax in its field, at 0 K, with the film free along its normal and in shear but clamped in its plane. Constant forces cancel those that the first relaxation left.", "program": "Our DFT code (PAW, 500 eV)", "known_error": "The permittivity was a median of 4% from measurements at room temperature, on 39 crystals, but four of the five measured above 30 came out 18 to 110% too high. The inverse capacitance failed its check, and in trials on about 40 stacks a thicker film, a tighter relaxation or an electrode's finer k-mesh moved it by up to 0.8 m²/F, but for one that then fell into another structure.", "warnings": ["Some of these results are doubtful; see the notes after them."], "errors_from_the_lines_bend_and_any_leak_alone": {"permittivity": 1.0, "inverse_capacitance_m2_per_F": 0.3}, "static_permittivity": 22.5, "inverse_interface_capacitance_m2_per_F": -0.5, "added_oxide_thickness_A": -0.2, "notes_on_the_results": {"warnings": ["The gate stack's results may be inaccurate because the permittivity varies by 4.4% near the middle of the film. Use a thicker film of one material."]}}, "with_frozen_ions": {"method": "r²SCAN+rVV10, on 6×2 k-points with 0.15 eV of Gaussian smearing. A charged sheet over the film draws in 3×10¹² electrons per cm², and the values come from a straight line through the potential's change in the film. The ions are frozen.", "program": "Our DFT code (PAW, 500 eV)", "known_error": "The permittivity was 5% too high on average, against 36 measured crystals. This inverse capacitance wasn't compared with measurements. A k-mesh twice as fine moved it by up to 0.3 m²/F on ten electrodes. VASP repeated it within 0.5 on five of the six stacks that had a value in both codes.", "errors_from_the_lines_bend_and_any_leak_alone": {"permittivity": 0.03, "inverse_capacitance_m2_per_F": 0.2}, "electronic_permittivity": 5.24, "inverse_interface_capacitance_m2_per_F": -1.8, "added_oxide_thickness_A": -0.6}, "bulk_crystal": {"method": "The dielectric response of the film's bulk crystal in r²SCAN+rVV10, along the film's normal, at 0 K and in a fixed cell", "program": "our DFT code", "known_error": "Against measurements, the electronic value was 5% too high on average (41 crystals). The static one was a median of 5% off (43), but up to 60% too high where a mode is soft, and over three times too high in rutile.", "pressure_at_this_lattice_GPa": 0.4, "static_permittivity": 21.9, "electronic_permittivity": 5.22}, "structure": {"about": "As relaxed above. The first 144 atoms are the film's.", "cell_in_the_plane_A": [[4.776, 0.0], [0.0, 17.952]], "symbols": "Te O O O Te O O Te O O O Te Te O O O Te O O Te O O O Te Te O O O Te O O Te O O O Te Te O O O Te O O Te O O O Te Te O O O Te O O Te O O O Te Te O O O Te O O Te O O O Te Te O O O Te O O Te O O O Te Te O O O Te O O Te O O O Te Te O O O Te O O Te O O O Te Te O O O Te O O Te O O O Te Te O O O Te O O Te O O O Te Te O O O Te O O Te O O O Te Pd Pd Pd Pd Pd Pd Pd Pd Pd Pd Pd Pd Pd Pd Pd Pd Pd Pd Pd Pd Pd Pd Pd Pd Pd Pd Pd Pd Pd Pd Pd Pd Pd Pd Pd Pd Pd Pd Pd Pd Pd Pd Pd Pd Pd Pd Pd Pd Pd Pd Pd Pd Pd Pd Pd Pd", "positions_A": "4.78 4.94 38.78; 0.75 2.90 38.66; 3.94 6.69 38.90; 4.11 0.43 38.40; 2.75 8.15 38.09; 3.40 4.21 37.72; 1.09 5.61 37.31; 0.23 1.86 37.19; 1.64 0.63 36.95; 1.66 3.06 36.02; 3.16 7.50 36.36; 2.32 4.80 36.04; 4.71 7.82 34.90; 0.73 5.23 34.70; 4.17 0.64 34.72; 3.69 3.26 34.20; 2.56 1.76 33.92; 3.51 6.93 33.75; 1.13 8.26 33.22; 0.17 4.52 33.03; 1.30 3.04 32.78; 1.79 5.58 32.17; 3.12 1.17 32.20; 2.32 7.39 32.04; 4.72 1.41 30.85; 0.76 7.68 30.66; 4.19 3.22 30.65; 3.71 5.79 30.10; 2.58 4.30 29.81; 3.59 0.50 29.64; 1.21 1.86 29.19; 0.19 7.06 28.96; 1.32 5.57 28.68; 1.79 8.14 28.12; 3.14 3.69 28.11; 2.34 0.95 27.99; 4.76 3.96 26.78; 0.70 1.19 26.66; 4.22 5.76 26.59; 3.72 8.34 26.04; 2.61 6.85 25.73; 3.65 3.06 25.55; 1.27 4.44 25.15; 0.17 0.62 24.94; 1.33 8.10 24.60; 1.82 1.70 24.17; 3.21 6.26 24.03; 2.36 3.50 23.93; 4.80 6.53 22.67; 0.70 3.72 22.65; 4.25 8.32 22.45; 3.67 1.86 21.99; 2.50 0.39 21.75; 3.66 5.62 21.49; 1.26 6.97 20.97; 0.18 3.16 20.92; 1.29 1.66 20.61; 1.89 4.22 20.17; 3.23 8.80 19.86; 2.39 6.00 19.81; 4.65 0.04 18.77; 0.80 6.09 18.45; 4.04 1.85 18.77; 3.81 4.32 17.76; 2.60 2.86 17.75; 3.91 8.08 17.25; 1.20 0.72 17.37; 0.35 5.53 16.68; 1.41 3.99 16.29; 2.11 6.56 16.15; 3.20 1.97 16.17; 2.55 8.41 15.72; 4.77 13.92 38.78; 0.75 11.87 38.66; 3.93 15.67 38.89; 4.11 9.41 38.41; 2.75 17.12 38.09; 3.40 13.19 37.72; 1.08 14.59 37.32; 0.23 10.83 37.19; 1.64 9.60 36.96; 1.65 12.04 36.02; 3.15 16.47 36.36; 2.31 13.77 36.04; 4.71 16.79 34.90; 0.72 14.21 34.71; 4.18 9.62 34.72; 3.68 12.24 34.20; 2.56 10.73 33.92; 3.51 15.90 33.75; 1.13 17.23 33.23; 0.16 13.49 33.04; 1.29 12.00 32.79; 1.79 14.55 32.19; 3.12 10.15 32.20; 2.32 16.36 32.04; 4.71 10.39 30.84; 0.73 16.62 30.68; 4.19 12.20 30.64; 3.67 14.77 30.10; 2.56 13.27 29.81; 3.56 9.48 29.65; 1.17 10.83 29.15; 0.17 16.02 28.98; 1.28 14.52 28.68; 1.81 17.09 28.18; 3.12 12.66 28.11; 2.34 9.95 27.97; 4.71 12.91 26.73; 0.77 10.23 26.57; 4.17 14.72 26.54; 3.66 17.29 26.03; 2.54 15.80 25.75; 3.54 12.01 25.56; 1.14 13.34 25.04; 0.20 9.60 24.88; 1.28 17.07 24.64; 1.80 10.66 24.01; 3.05 15.18 24.04; 2.33 12.47 23.87; 4.68 15.44 22.71; 0.77 12.75 22.46; 4.14 17.24 22.53; 3.72 10.87 21.91; 2.63 9.37 21.57; 3.53 14.54 21.49; 1.14 15.88 21.08; 0.20 12.14 20.77; 1.33 10.65 20.45; 1.75 13.25 19.91; 2.97 17.65 20.05; 2.32 15.05 19.87; 0.13 9.08 18.53; 0.69 15.48 18.48; 4.30 10.83 18.24; 3.83 13.45 18.04; 2.72 12.04 17.43; 3.54 17.27 17.39; 1.53 9.45 17.00; 0.11 14.80 16.82; 1.47 13.50 16.48; 1.41 16.19 15.91; 3.55 11.91 15.77; 2.25 0.09 15.87; 3.50 17.12 6.00; 1.12 17.13 7.29; 3.51 17.13 8.71; 1.18 17.15 10.07; 3.65 17.14 11.44; 1.33 17.16 12.81; 3.83 17.12 14.16; 0.52 1.42 6.00; 2.91 1.42 7.29; 0.52 1.42 8.71; 2.92 1.44 10.11; 0.54 1.44 11.51; 2.96 1.42 12.90; 0.61 1.37 14.33; 4.10 5.90 6.00; 1.71 5.91 7.29; 4.10 5.91 8.71; 1.61 5.88 10.12; 3.89 5.89 11.53; 1.43 5.87 12.94; 3.82 5.85 14.35; 2.31 3.66 6.00; 4.70 3.66 7.29; 2.31 3.66 8.71; 4.66 3.66 10.13; 2.23 3.66 11.56; 4.58 3.64 12.95; 2.16 3.64 14.29; 1.12 8.15 6.00; 3.50 8.15 7.29; 1.12 8.15 8.71; 3.37 8.13 10.09; 0.83 8.11 11.46; 3.03 8.13 12.89; 0.52 8.18 14.22; 4.70 12.64 6.00; 2.31 12.64 7.29; 4.70 12.64 8.71; 2.38 12.65 10.10; 0.06 12.65 11.49; 2.51 12.71 12.90; 0.25 12.71 14.27; 2.91 10.39 6.00; 0.52 10.39 7.29; 2.91 10.40 8.71; 0.58 10.40 10.08; 3.06 10.43 11.47; 0.76 10.44 12.84; 3.19 10.43 14.28; 1.71 14.88 6.00; 4.10 14.88 7.29; 1.71 14.88 8.71; 4.17 14.88 10.08; 1.86 14.91 11.46; 4.33 14.89 12.83; 1.98 14.97 14.23"}, "run_times": ["structure search with the learned potential PET-MAD and D3 (200 atoms): 1,221 s on 16 vCPUs (AMD EPYC).", "r²SCAN+rVV10 relaxation of the stack in our DFT code (200 atoms): 1,112 s on 32 vCPUs (AMD EPYC).", "r²SCAN+rVV10 gating of the stack with frozen ions in our DFT code (200 atoms): 1,258 s on 32 vCPUs (AMD EPYC).", "r²SCAN+rVV10 gating of the stack with relaxed ions in our DFT code (200 atoms): 6,529 s on 60 vCPUs (Intel Xeon).", "r²SCAN+rVV10 dielectric response of the bulk crystal in our DFT code (12 atoms): 99 s on 16 vCPUs (AMD EPYC)."]}